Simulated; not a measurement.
{"formula": "InF3", "space_group": "Cmcm", "property": "effective masses", "method": {"name": "r²SCAN without spin–orbit coupling or phonons, as the bare bands' conductivity masses, averaged over each edge's carriers at 300 K", "program": "The DFT code and BoltzTraP2 26.3.1", "known_error": "We have no test on bands as narrow as its holes', whose masses depend strongly on the functional, and whose real carriers often hop as small polarons, while in our tests the electrons' masses of 12 semiconductors were 8% off HSE06's."}, "notes": ["A carrier's mass is the harmonic mean over directions.", "The distance to the next band is the least at one k-point, among the states within 0.1 eV of the edge.", "The remaining notes are on the crystal's structure and ground state.", "The gap of a halide in r²SCAN is typically 25 to 35% too narrow, by our tests."], "values": {"electron_mass_mₑ": 0.53, "electron_masses_by_direction_mₑ": {"along c": 0.52, "along a": 0.53, "along b": 0.55}, "electron_density_of_states_mass_mₑ": 0.53, "effective_density_of_conduction_states_at_300_K_per_cm3": 9.6e+18, "conduction_bottom_at": "Γ", "distance_to_the_next_conduction_band_eV": 2.17, "hole_mass_mₑ": 3.4, "hole_masses_by_direction_mₑ": {"along a": 2.9, "along b": 3.6, "along c": 3.9}, "hole_density_of_states_mass_mₑ": 9.1, "effective_density_of_valence_states_at_300_K_per_cm3": 6.8e+20, "valence_top_at": "Γ", "distance_to_the_next_valence_band_eV": 0.0}, "structure": {"cell": {"a": 7.946, "b": 13.572, "c": 7.974}, "sites": [["In", "4a", 0, 0, 0], ["In", "8d", 0.25, 0.25, 0], ["F", "4c", 0, 0.0436, 0.25], ["F", "8f", 0, 0.2808, 0.0536], ["F", "8g", 0.208, 0.7157, 0.25], ["F", "16h", 0.1831, 0.105, 0.5492]], "relaxed_in": "r²SCAN", "starting_structure": "a guess, made by putting other elements into another crystal's structure, and relaxing or resizing it with learned potentials"}, "ground_state": {"method": "r²SCAN", "program": "dft", "energy_above_hull_meV_per_atom": 12, "magnetic_order": "none"}, "notes_on_the_results": {"notes": ["The remaining notes are on the crystal's structure and ground state.", "The crystal lies 12 meV per atom above another structure of this formula, a measured one (COD 1535574) in space group R-3c."]}, "run_times": {"this_property": ["r²SCAN single point with band energies, 5 runs (24 atoms, 3×3×3 k-mesh): from 13 s (bands at 247 k-points) to 29 s (bands at 320 k-points) on 16 vCPUs, summing to 1.7 min.", "BoltzTraP2, band interpolation and Boltzmann transport (24 atoms, 22 bands, 392 irreducible k-points): 8 s on 4 vCPUs (AMD EPYC).", "Together these used 28 vCPU-minutes."]}}